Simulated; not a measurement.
{"title": "Selective deposition: the packing of a layer of EtOH [ethanol] on a disordered RuO₂ layer on Ru(0001), with 3.8 OH per nm² (a model of ruthenium's native oxide)", "series": [{"series": "Selective deposition: a layer of EtOH [ethanol] on each surface", "what_changes": "the surface"}, {"series": "Selective deposition: a layer of each inhibitor on a disordered RuO₂ layer on Ru(0001), with 3.8 OH per nm² (a model of ruthenium's native oxide)", "what_changes": "the inhibitor"}], "layer": "a layer of C₂H₅O from EtOH, held by O–Ru bonds, in place of some of the face's OH", "equation": "EtOH + OH* → C₂H₅O* + H₂O", "notation": "A star marks what is bound to the surface.", "method": {"slab": "The slab has 3 atomic layers of the metal, of which the lowest is held at the bulk's places, under 16 formula units of RuO₂ that a learned potential cooled from 1400 K. r²SCAN+rVV10 chose the places of three split water molecules, and then relaxed shaken forms and the potential's annealed ones, until 60 further shakes gained under 0.02 eV. For this record DFT relaxed all but the 25 held atoms of the slab's 132 (Ru₉₁H₆O₃₅), in a periodic cell of 13.49 by 13.49 Å at 120° (1.57 nm²) that is 27.5 Å high.", "dft": "Plane-wave PAW DFT, with a cutoff of 540 eV (around which the plane waves fade out), the single k-point (0.25, 0.25), Gaussian smearing of 0.2 eV and a dipole correction. Each gas is one molecule in a box, at the same cutoff. Structures were converged on r²SCAN+rVV10's own forces, nearly always to 0.04 eV/Å, and to 0.1 unless a doubt says otherwise, by our optimiser, in which a learned potential only chooses the next point. Each energy is then a single point with a search for lower electronic states, magnetic ones included. The values in optB88-vdW, rev-vdW-DF2 and RPBE are such single points on r²SCAN+rVV10's structures, and not those methods' own minima or saddles. RPBE has no dispersion term, so can put a state that dispersion binds, as it does a large adsorbed molecule, far too high.", "form": "Its form is the product of a first reaction on the clean face: condensation of its O–H with the face's O–H group. Our rule on r²SCAN+rVV10's rates picked it as the likeliest to last, of the forms that were calculated.", "search": "Molecules were added one at a time, from 476 starts in all, which the potential PET-MAD (PET-MAD-S 1.6, learned from r²SCAN without spin), with D3(BJ) added, relaxed and ranked. In that search each took the lowest site that was left, and the earlier ones kept theirs, though DFT may have preferred other sites at each coverage. The best were also annealed from 450 K with a second learned potential. At each listed coverage DFT took a few steps from the best few of each search, and relaxed the lowest. A lower packing may exist.", "warnings": "The optimiser's points go through the program's interface for dynamics, which can warn of a trajectory's energy whenever the search jumps to an unrelated structure. A real change of electronic state at a given structure shows against its single point, and is then listed as a doubt."}, "known_errors": ["This method's transition states missed our check against measurements: r²SCAN+rVV10 put 18 of 19, mostly of small molecules on silicon and metals, lower against the gas than experiments do, and was off by 0.38 eV on average (76% of their mean size, or 3.7 decades in a rate at 250 °C), and rev-vdW-DF2 by 0.30 eV (59%). A second check judged r²SCAN+rVV10's mean errors by pass marks that we fixed beforehand. Its measurements are mostly of small molecules, and its desorptions mostly of weakly bound ones, near 200 K. The 55 free-energy barriers to desorption from metals were 22% off, mostly too high, which passes, but is no better than guessing one value for all (rev-vdW-DF2 was 30% off, mostly too low, and misses). Without Au and Ag r²SCAN+rVV10's error is 32%, which would miss. The 31 on bare oxides and graphite were 18% off, which passes (rev-vdW-DF2 was 29% off, and misses). The 20 prefactors of desorption were 1.5 decades off, mostly too high, which only just passes, but is no better than guessing one value for all. The 16 free-energy barriers to a first reaction on metals were 26% off, mostly too low, which misses (rev-vdW-DF2 was 26% off, mostly too low, and misses). The 14 free-energy barriers to a layer's decomposition on metals were 51% off, mostly too high, which misses, and is no better than guessing one value for all (rev-vdW-DF2 was 50% off, and misses). The worst was four times too high, in a perfect layer that left its fragments no free site, and 3 more layers gave no value. The 10 chances that a precursor reacts at a collision were 4.2 decades off, too high in 8, which misses, and is no better than guessing one value for all (rev-vdW-DF2 was 4.0 decades off, too high in 8, and misses). About half of those references are our estimates from the dose that saturates a face, whereas the calculation is for its best site. The 12 chances that H₂ or CH₄ reacts at a collision with a metal were 1.6 decades off, too high in 12, which passes (rev-vdW-DF2 was 1.0 decades off, too high in 10, and passes). The 43 full layers' densities were 27% off, which misses. On metals the outcome was right for 42 of 43 molecules that react on heating, and 18 of 27 that leave whole, which misses. Another 5 of its slowest cases hadn't ended. No rate was checked for a precursor of Mo, Ru or Hf, on a native oxide, or for any precursor on a layer.", "Of 30 random early layers that were searched again, twice as hard and from another seed, 28 (nine on conductors) were compared in r²SCAN+rVV10, as the other two had since been given another form. The full layer's count changed in 10 (36%), by one molecule in seven and by two in three, so its density is rough. At the same coverage the mean energy of adding moved by 0.05 eV on average (4% of its mean size), either way. The first molecule's moved by over 0.1 eV in five, and by 0.69 eV (32%) at most.", "This is one patch of 1.6 nm², whose sites differ from each other and from other patches', and it has many forms of much the same energy. Its thickness and oxygen content were set, and not calculated. In r²SCAN+rVV10 some of its Ru have weak moments, which weren't checked against a measurement.", "Every molecule takes one form, that of the first on the clean face, and counts only if it lies about as close to the face as that. Later reactions, such as further bonds to the face or cross-links, are left out, as are the barriers to adding each molecule. The cell holds a whole number of molecules, so the density comes in steps of 0.63 per nm². A real layer has disorder and gaps that so small a cell can't show.", "Energies are electronic ones, extrapolated to no smearing, with no zero-point, thermal or entropy terms and no spin–orbit coupling. They hold for this slab and coverage, and the slab's size wasn't varied for this case.", "These are calculated steps on ideal slabs, and no forecast of whether or where a film grows, even where the methods agree. A rule that we built on such steps called 22 of 50 published cases of selective deposition rightly (44%), where always saying “no selectivity” gets 25."], "doubts": ["Some of these results are doubtful; see the notes after them."], "coverages": {"about": "An energy of adding is the equation's, for each molecule that was added since the row before, and is negative where that is favourable. Heights are those of each molecule's top atom above the clean face's four highest heavy atoms. The hidden share and the widest opening (a circle's diameter) are of the molecules' van der Waals spheres, seen from straight above. The spacing is the mean distance to the nearest molecule's foot. Charges are Bader's, for each molecule's largest fragment. All but the energies are r²SCAN+rVV10's.", "in_order": [{"molecules": 0, "per_nm2": 0.0, "protons_on_the_face": {"O–H": 6}, "dipole_e_Å": -0.24, "cell's_moment_muB": 3.8, "work_function_eV": 5.54}, {"molecules": 1, "per_nm2": 0.6, "energy_of_adding_eV": {"r²SCAN+rVV10": -0.41, "rev-vdW-DF2": -0.36, "optB88-vdW": -0.44, "RPBE": 0.12}, "bonds_to_the_face": {"O–Ru": {"for_each_molecule": 2.0, "mean_Å": 2.08}}, "heights_Å": [1.7], "spacing_Å": 13.5, "hidden_share": 0.12, "widest_opening_Å": 10.5, "charge_e": -0.41, "protons_on_the_face": {"O–H": 5}, "dipole_e_Å": -0.09, "cell's_moment_muB": 3.8, "work_function_eV": 5.38}, {"molecules": 2, "per_nm2": 1.3, "bonds_to_the_face": {"O–Ru": {"for_each_molecule": 2.0, "mean_Å": 2.07}}, "heights_Å": [1.7, 2.8], "spacing_Å": 5.4, "hidden_share": 0.24, "widest_opening_Å": 8.4, "charge_e": -0.42, "protons_on_the_face": {"O–H": 4}, "dipole_e_Å": 0.04, "cell's_moment_muB": 3.8, "work_function_eV": 5.22}, {"molecules": 3, "per_nm2": 1.9, "bonds_to_the_face": {"O–Ru": {"for_each_molecule": 2.0, "mean_Å": 2.09}}, "heights_Å": [1.5, 1.6, 2.8], "spacing_Å": 5.1, "hidden_share": 0.36, "widest_opening_Å": 7.9, "charge_e": -0.42, "protons_on_the_face": {"O–H": 3}, "dipole_e_Å": 0.2, "cell's_moment_muB": 3.4, "work_function_eV": 5.04}, {"molecules": 4, "per_nm2": 2.5, "bonds_to_the_face": {"O–Ru": {"for_each_molecule": 2.0, "mean_Å": 2.07}}, "heights_Å": [1.6, 2.4, 2.6, 2.8], "spacing_Å": 3.9, "hidden_share": 0.44, "widest_opening_Å": 7.0, "charge_e": -0.43, "protons_on_the_face": {"O–H": 2}, "dipole_e_Å": 0.31, "cell's_moment_muB": 3.3, "work_function_eV": 4.92}, {"molecules": 5, "per_nm2": 3.2, "bonds_to_the_face": {"O–Ru": {"for_each_molecule": 2.0, "mean_Å": 2.08}}, "heights_Å": [2.1, 2.1, 2.3, 2.9, 3.1], "spacing_Å": 3.4, "hidden_share": 0.56, "widest_opening_Å": 4.1, "charge_e": -0.45, "protons_on_the_face": {"O–H": 1}, "dipole_e_Å": 0.47, "cell's_moment_muB": 1.9, "work_function_eV": 4.72}, {"molecules": 6, "per_nm2": 3.8, "is": "the full layer", "bonds_to_the_face": {"O–Ru": {"for_each_molecule": 2.0, "mean_Å": 2.09}}, "heights_Å": [2.1, 2.1, 2.3, 2.8, 2.9, 3.1], "spacing_Å": 3.1, "hidden_share": 0.67, "widest_opening_Å": 3.5, "charge_e": -0.45, "dipole_e_Å": 0.61, "cell's_moment_muB": 0.5, "work_function_eV": 4.56}]}, "full_layer": {"criterion": "By our own criterion the layer is full once further molecules would each gain over 0.5 eV less than the first, on average. That is the least limit that we use.", "molecules": 6, "per_nm2": 3.8, "beyond": "The search saw no open site left of the sort that this form needs.", "count_by_each_method_among_the_listed_coverages": {"r²SCAN+rVV10": 6, "rev-vdW-DF2": 6, "optB88-vdW": 6, "RPBE": 6}}, "values": [{"quantity": "the energy of adding the first molecule", "eV": {"r²SCAN+rVV10": -0.41, "rev-vdW-DF2": -0.36, "optB88-vdW": -0.44, "RPBE": 0.12}, "agreement": "The slab's 3 methods with dispersion agree on the sign, and span 0.08 eV, or 20% of r²SCAN+rVV10's value. RPBE, without dispersion, has the opposite sign to r²SCAN+rVV10."}, {"quantity": "the mean energy of adding a molecule, up to the full layer", "eV": {"r²SCAN+rVV10": -0.35, "rev-vdW-DF2": -0.31, "optB88-vdW": -0.38, "RPBE": 0.21}, "agreement": "The slab's 3 methods with dispersion agree on the sign, and span 0.07 eV, or 20% of r²SCAN+rVV10's value. RPBE, without dispersion, has the opposite sign to r²SCAN+rVV10."}], "notes": ["In optB88-vdW the atoms' moments differ much from r²SCAN+rVV10's in the clean slab, the cell with 1 molecule, the cell with 2 molecules, the cell with 3 molecules, the cell with 4 molecules, the cell with 5 molecules, the cell with 6 molecules and the layer with a hole.", "In rev-vdW-DF2 the atoms' moments differ much from r²SCAN+rVV10's in the clean slab, the cell with 1 molecule, the cell with 2 molecules, the cell with 3 molecules, the cell with 4 molecules, the cell with 5 molecules, the cell with 6 molecules and the layer with a hole.", "In RPBE the atoms' moments differ much from r²SCAN+rVV10's in the clean slab, the cell with 1 molecule, the cell with 2 molecules, the cell with 3 molecules, the cell with 4 molecules, the cell with 5 molecules, the cell with 6 molecules and the layer with a hole."], "structure": {"about": "The full layer as r²SCAN+rVV10 relaxed it, in Å, without the hydrogens on carbon. The vacuum lies along +z.", "cell_in_the_plane": [[13.49, 0.0], [-6.74, 11.68]], "molecules": ["C 6.26 10.46 16.12; C 5.25 11.20 15.28; O 5.91 12.04 14.35", "C -3.79 11.56 15.90; C -2.93 10.58 15.13; O -2.46 11.20 13.94", "C 7.61 0.95 16.53; C 6.76 1.76 15.58; O 7.31 1.71 14.28", "C 9.86 3.97 17.17; C 10.84 3.76 16.03; O 10.50 2.57 15.31", "C 3.32 8.20 16.17; C 4.26 7.99 15.00; O 4.12 6.67 14.46", "C 1.82 3.52 16.53; C 1.87 4.86 15.84; O 2.20 4.68 14.46"], "atoms_of_the_face_that_they_are_bonded_to": "Ru -0.85 10.27 12.84; Ru -3.81 11.48 12.40; Ru 9.01 2.70 13.74; Ru 6.61 11.42 12.40; Ru 5.66 5.95 13.28; Ru 2.54 6.34 13.25; Ru 0.69 4.40 13.11; Ru 11.68 2.03 13.70; Ru 6.15 2.09 12.52"}, "notes_on_the_results": {"doubts": ["Its first molecule's energy is -0.41 eV in r²SCAN+rVV10, where the separate calculation of its reactions on the clean face gave +0.47, at another site or in another pose or cell.", "The program warned of the cell with 5 molecules (changed order).", "The program warned of the cell with 6 molecules (changed order)."]}, "run_times": ["search for a layer's packing with the learned potential PET-MAD and D3(BJ), 7 runs (140 to 188 atoms): 4 to 598 s each on 32 vCPUs (AMD EPYC 9755).", "r²SCAN+rVV10 relaxation, with the learned potential PET-MAD choosing the steps, 2 runs (132 atoms): 682 to 2,410 s each on 16 vCPUs (AMD EPYC, Intel Xeon).", "r²SCAN+rVV10 single point, with a search for lower electronic states, 9 runs (132 to 168 atoms): 877 to 4,708 s each on 16 vCPUs (AMD EPYC, Intel Xeon).", "anneals by molecular dynamics, and relaxations with a learned potential, and not DFT, 6 runs (138 to 168 atoms): 42 to 134 s each on one shared H100.", "r²SCAN+rVV10 start of a relaxation, with the learned potential PET-MAD choosing the steps, 29 runs (138 to 168 atoms): 1,198 to 7,702 s each on 16 vCPUs (AMD EPYC, Intel Xeon).", "a run of the DFT code that needed more memory, 2 runs (144 to 162 atoms): 2,034 to 7,363 s each on 16 vCPUs (Intel Xeon).", "r²SCAN+rVV10 start of a relaxation, with the learned potential PET-MAD choosing the steps (144 atoms): 1,202 s on 32 vCPUs (Intel Xeon).", "r²SCAN+rVV10 relaxation of a molecule in the DFT code, with the learned potential PET-MAD choosing the steps, 2 runs (3 to 9 atoms): 14 to 31 s each on 8 vCPUs (AMD EPYC).", "r²SCAN+rVV10 single point of a molecule in the DFT code, with a search for lower electronic states, 2 runs (3 to 9 atoms): 13 to 17 s each on 8 vCPUs (AMD EPYC).", "search for a layer's weakest molecule with the learned potential PET-MAD and D3(BJ) (180 atoms): 62 s on 16 vCPUs (AMD EPYC 9755).", "r²SCAN+rVV10 relaxation, with the learned potential PET-MAD choosing the steps (162 atoms): 4,453 s on 32 vCPUs (Intel Xeon).", "rev-vdW-DF2 single point, with a search for lower electronic states, 7 runs (132 to 168 atoms): 467 to 682 s each on 16 vCPUs (AMD EPYC, Intel Xeon).", "optB88-vdW single point, with a search for lower electronic states, 7 runs (132 to 168 atoms): 450 to 855 s each on 16 vCPUs (AMD EPYC, Intel Xeon).", "RPBE single point, with a search for lower electronic states, 7 runs (132 to 168 atoms): 476 to 871 s each on 16 vCPUs (AMD EPYC, Intel Xeon).", "rev-vdW-DF2 single point of a molecule in the DFT code, with a search for lower electronic states, 2 runs (3 to 9 atoms): 9 to 14 s each on 8 vCPUs (AMD EPYC).", "optB88-vdW single point of a molecule in the DFT code, with a search for lower electronic states, 2 runs (3 to 9 atoms): 9 to 14 s each on 8 vCPUs (AMD EPYC).", "RPBE single point of a molecule in the DFT code, with a search for lower electronic states, 2 runs (3 to 9 atoms): 5 to 15 s each on 8 vCPUs (AMD EPYC)."]}